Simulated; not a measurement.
{"formula": "BaLaAgTe3", "space_group": "P2_1/m", "property": "orbital make-up of the electronic states", "method": {"name": "r²SCAN+rVV10, with Löwdin's projections of the states", "program": "our DFT code", "known_error": "In our tests on 61 crystals, our DFT code and VASP agreed within 0.05 eV on a centre and 1 point on a share nine times in ten, but another choice of orbitals often changes a share by 10 to 60% of itself, and typically moves a centre by 0.1 eV, or by 0.3 for an early metal's d and 0.7 for a metal's p."}, "notes": ["Our DFT code projects the states on free atoms' orbitals, made orthogonal by Löwdin's method, and our own script averages over energy, so counts and shares are approximate.", "A shell's centre is the mean energy of the middle 80% of its filled states, over all its element's atoms, and its marks are the means around their 10% and 90% points. Its count includes its share of the bonds, so a formally empty shell has one too.", "Energies are from the valence-band top, and states are counted down to −12 eV, or −17 for Ba 5p, La 5d, Te 5s and Te 5p. A shell may have gaps between its marks, so its centre is a mean and needn't be a level. Weight in a distant band can pull a mark far out, and the centre too.", "The shares of the highest filled and the lowest empty state are means over any states that are degenerate with them. Those within 0.3 eV can differ, since a flatter band nearby can outweigh that state.", "The rest of the states lies in shells that aren't named, such as most elements' outer s, or in no orbital, as between the atoms. Most metals' empty p shells aren't projected on, so their neighbours' counts and shares take in part of that weight.", "The empty d shell of Ba is projected on for the shares, and not for the counts.", "The d shells of Ba and La are wide enough to take in part of the neighbours' states, so their weight in the filled states can be too high.", "The f shell of La is empty in the free atom, so its count is mixed in from other states, and its weight in the filled states depends much on the projection.", "r²SCAN puts the empty f levels of La too low, so their share of the lowest empty states can be too high.", "These states are calculated without spin–orbit coupling, which would split Ba 5p and Te 5p.", "The remaining notes are on the crystal's structure and ground state.", "r²SCAN+rVV10 puts Cu's and Ag's filled d levels too high, so such a compound's gap is typically 0.6 to 1.1 eV too narrow, and can close.", "With spin–orbit coupling a gap in r²SCAN+rVV10 is usually too narrow, so it needn't be nearer the real one than the gap without."], "caution": "The crystal's structure or ground state is in some doubt; see the notes after the results.", "structure": {"cell": {"a": 9.491, "b": 4.591, "c": 10.1, "beta": 103.83}, "sites": [["Ag", "2e", 0.0801, 0.25, 0.0812], ["Ba", "2e", 0.1893, 0.25, 0.7419], ["La", "2e", 0.6763, 0.25, 0.6649], ["Te", "2e", 0.0978, 0.25, 0.3683], ["Te", "2e", 0.5616, 0.25, 0.3337], ["Te", "2e", 0.766, 0.25, 0.9876]], "relaxed_in": "r²SCAN+rVV10", "starting_structure": "a calculated one from the Open Quantum Materials Database"}, "values": {"filled_shells": {"Ag 4d": {"electrons_per_atom": 9.9, "centre_eV": -3.95, "lower_mark_eV": -4.5, "upper_mark_eV": -2.4}, "Ba 5p": {"electrons_per_atom": 6.0, "centre_eV": -13.28, "lower_mark_eV": -13.4, "upper_mark_eV": -12.8}, "La 5d": {"electrons_per_atom": 1.9, "centre_eV": null, "lower_mark_eV": null, "upper_mark_eV": -1.1}, "La 4f": {"electrons_per_atom": 0.2, "centre_eV": -1.19, "lower_mark_eV": -3.5, "upper_mark_eV": -0.4}, "Te 5s": {"electrons_per_atom": 1.8, "centre_eV": -10.35, "lower_mark_eV": -10.8, "upper_mark_eV": -9.3}, "Te 5p": {"electrons_per_atom": 4.9, "centre_eV": -1.87, "lower_mark_eV": -3.6, "upper_mark_eV": -0.7}}, "shares_within_0.3_eV_of_the_valence_band_top_percent": {"Te 5p": 74, "Ag 4d": 14, "Ba 5d": 5, "La 5d": 4, "La 4f": 2, "the rest": 2}, "shares_within_0.3_eV_of_the_conduction_band_bottom_percent": {"La 5d": 56, "Ba 5d": 28, "Te 5p": 7, "La 4f": 3, "Ag 4d": 1, "the rest": 5}, "shares_of_the_highest_filled_state_percent": {"Te 5p": 74, "Ag 4d": 15, "Ba 5d": 5, "La 5d": 3, "La 4f": 2, "the rest": 1}, "shares_of_the_lowest_empty_state_percent": {"La 5d": 57, "Ba 5d": 32, "Te 5p": 5, "the rest": 5}}, "ground_state": {"method": "r²SCAN+rVV10", "program": "our DFT code", "energy_above_hull_meV_per_atom": 24, "magnetic_order": "none"}, "notes_on_the_results": {"notes": ["Part of La 5d lies far down, among the s bands, which pull its lower mark down to −9.0 eV, and can pull its centre too, which comes out at −2.65 eV, so neither is given as a value.", "The highest energy at which Ba 5p holds most of the states is −13.11 eV, and the next band begins 2.05 eV above that.", "The remaining notes are on the crystal's structure and ground state.", "The crystal's relaxation moved far from the starting structure.", "The crystal lies 24 meV per atom above another structure of this formula, one built by analogy with a form of BaYAgTe₃, in space group Cmcm."]}, "run_times": {"this_property": ["Our DFT code, r²SCAN+rVV10 single point with density of states, 2 runs (12 atoms, 54 k-points, 432-point k-mesh for the density of states): 49 to 60 s each on 16 vCPUs (AMD EPYC).", "Of these, the runs added for the analysis of the shells (methods run: r²SCAN+rVV10) used 13 vCPU-minutes.", "Of these, the runs added for the analysis of the band edges (methods run: r²SCAN+rVV10) used 16 vCPU-minutes.", "A calculation may also rest on runs that weren't added for it."]}}